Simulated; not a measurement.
{"material": "amorphous HfO₂", "defect": "interstitial K", "method": "These results are calculated by density functional theory, in the hybrid HSE06 unless a key names another functional. The film is modelled by 6 periodic cells, with no surface, which were chosen from 12 for a low energy and a wide gap. First the learned potential PET-MAD-S 1.6 quenched them from the melt at about 70 K/ps, with springs to keep hot anions from pairing. r²SCAN then aged each by keeping whichever of over 100 local disturbances lowered it, and r²SCAN+rVV10 relaxed it to zero stress. Plain r²SCAN then relaxed its atoms once more. Each site is a random hollow of a cell. The film only relaxes about the defect, and isn't melted or annealed with it, so an impurity that was there during growth may be bonded otherwise. The search can move the defect by a bond or more, and to another place at each charge. Our plane-wave PAW DFT code relaxed each charge at fixed volume and spin, first in r²SCAN (500 eV) from distorted starts and from the neighbouring charges' structures, and then in HSE06 (450 eV) from the best of those, at Γ. Spin–orbit coupling and zero-point motion are left out. Charged cells have Kumagai and Oba's correction, and vertical levels that of Gake et al., both in our own code, with the film's dielectric constants from perturbation theory in r²SCAN, at Γ in one to three of its cells.", "known_error": "In our tests, mostly on vacancies, H and main-group guests in oxides and nitrides, a site's thermodynamic level in HSE06 moved by 0.05 eV in VASP at the same structures (root mean square), by 0.2 in a cell four times as large, and by 0.2 with 60% more starts, which moved a mean of six sites by 0.1. Most hardly moved, and a few by 1 eV or more. Those starts moved HSE06's vertical levels by 0.4 eV, and formation energies in both HSE06 and r²SCAN by 0.2, apart from two sites in Si₃N₄. Where we compared them, HSE06's gaps of such cells lay from about 1.5 eV under measured ones (SiO₂ and AlN) to about 1 over (Nb₂O₅), so whether a level near an edge is in a real film's gap isn't settled.", "check_against_measurements": "In HSE06, eleven vertical levels in amorphous oxides were 0.9 eV from measured absorption, photoemission and detrapping energies (root mean square), which misses our bar of 0.6, though an absorption also has the attraction that these leave out. The error in a change was 1.2 eV, against 2.1 for predicting none. HSE06's thermodynamic levels in two silicate glasses failed against redox potentials in melts: under 80% of pairs were in order, and changes were worse than predicting none. A melt compensates each charge and these cells don't, and the errors follow the defect's charge, by about 1 eV for each unit.", "definitions": "A level is the Fermi level at which two relaxed charges are equal in energy, whatever barrier lies between them. A vertical level keeps the atoms of its first charge, and has no attraction between electron and hole. Each method's edges are its own highest filled and lowest empty levels of the same cell with nothing added. They can be tail states, and they and the film's own traps can lie on the miscoordinated atoms that a fast quench leaves. U is the level at which a charge gains an electron less that at which it loses one. It is given only at sites where every carrier is on or beside the defect, and the spin on the K changes in both steps with no bond between anions made or broken, so its mean needn't be the difference of the mean levels. A carrier counts as spread if under about half of it lies in a sphere of 15 atoms' volume. So small a cell can't hold a shallow, hydrogen-like state. A state with no unpaired electron is spin-restricted. Each method has its own state of each charge, which is the lowest that it found, except that one with a spread carrier has to be 0.7 eV lower to count, and one with a carrier trapped elsewhere 0.5 eV. Charges that weren't tried can be lower, as the film itself can trap further carriers. A bond is any contact within 0.45 Å of the covalent radii's sum that no third atom bridges at over 80°. Formation energies have the Fermi level at the method's own valence edge, and exchange atoms with bcc K. They leave out what the glass itself gained, where undoing the defect shows a gain. If the K held all the change, its formal valence would be the charge. An atom's spin or share is that in its Voronoi cell.", "charges_tried": ["+1", "0"], "site": "5 of 6", "place_angstrom": [4.91, 5.66, 0.0], "the_host_cells_atoms_by_number_of_bonds_in_r2scan": {"Hf": {"5": 1, "6": 17, "7": 16, "8": 1, "9": 1}, "O": {"2": 2, "3": 48, "4": 22}}, "structure_before_relaxing_made_from_the_r2scan_host": {"lattice_angstrom": [[11.121, 0.202, -0.323], [0.203, 11.042, -0.149], [-0.323, -0.149, 10.817]], "positions_angstrom": {"Hf1": [4.98, 5.27, 3.17], "Hf2": [10.66, 5.91, 9.07], "Hf3": [10.78, 9.32, 4.62], "Hf4": [8.72, 0.39, 9.89], "Hf5": [2.32, 7.56, 9.04], "Hf6": [1.1, 0.61, 3.82], "Hf7": [5.89, 2.84, 9.09], "Hf8": [9.4, 3.11, 7.99], "Hf9": [2.0, 3.44, 8.98], "Hf10": [10.93, 4.09, 4.29], "Hf11": [3.6, 10.79, 1.56], "Hf12": [7.27, 9.58, 3.83], "Hf13": [7.41, 6.51, 8.43], "Hf14": [3.95, 2.83, 0.96], "Hf15": [3.06, 3.45, 5.33], "Hf16": [5.07, 8.08, 0.46], "Hf17": [4.77, 7.04, 6.09], "Hf18": [9.9, 5.91, 1.85], "Hf19": [1.32, 6.04, 6.31], "Hf20": [1.15, 1.34, 0.29], "Hf21": [9.69, 2.65, 1.61], "Hf22": [2.74, 8.35, 3.7], "Hf23": [10.43, 8.99, 8.41], "Hf24": [6.66, 0.23, 1.15], "Hf25": [2.11, 5.66, 0.87], "Hf26": [8.87, 1.4, 5.24], "Hf27": [3.83, 10.67, 5.91], "Hf28": [0.79, 0.04, 7.75], "Hf29": [7.2, 9.42, 6.94], "Hf30": [5.41, 1.33, 4.02], "Hf31": [8.52, 8.48, 0.38], "Hf32": [6.93, 5.32, 0.62], "Hf33": [4.43, 10.72, 9.2], "Hf34": [6.43, 3.91, 5.71], "Hf35": [0.59, 8.79, 1.26], "Hf36": [8.18, 6.65, 5.09], "O37": [8.67, 4.35, 1.07], "O38": [10.14, 7.97, 1.64], "O39": [5.57, 1.1, 10.1], "O40": [9.6, 5.77, 3.84], "O41": [1.12, 7.64, 5.08], "O42": [0.56, 7.69, 10.29], "O43": [5.56, 6.47, 1.66], "O44": [5.19, 10.17, 0.38], "O45": [9.01, 8.42, 4.2], "O46": [1.25, 2.38, 4.8], "O47": [3.94, 3.25, 9.78], "O48": [5.96, 7.8, 7.59], "O49": [0.91, 9.47, 3.23], "O50": [6.46, 4.76, 9.46], "O51": [1.7, 5.43, 9.55], "O52": [2.92, 0.15, 7.9], "O53": [0.31, 6.98, 7.92], "O54": [10.58, -0.02, 9.11], "O55": [3.12, 10.57, 3.61], "O56": [3.07, 6.75, 7.3], "O57": [9.07, 7.45, 9.44], "O58": [3.5, 6.95, 0.02], "O59": [9.49, 2.67, 3.74], "O60": [3.82, 1.52, 5.39], "O61": [0.0, 3.83, 8.78], "O62": [4.81, 3.33, 3.99], "O63": [5.56, 10.47, 4.6], "O64": [1.73, 7.18, 2.15], "O65": [0.06, 5.55, 0.54], "O66": [4.97, 1.23, 2.02], "O67": [7.13, 9.21, 1.81], "O68": [4.55, 5.03, 5.66], "O69": [10.21, 1.58, 6.78], "O70": [8.44, 3.38, 6.28], "O71": [6.57, 8.01, 5.03], "O72": [6.51, 7.24, 10.26], "O73": [10.36, 2.31, -0.39], "O74": [5.53, 10.49, 7.42], "O75": [10.8, 5.14, 6.0], "O76": [7.87, 2.03, 8.84], "O77": [2.0, 3.34, 0.27], "O78": [7.16, 0.42, 3.14], "O79": [8.53, 7.67, 6.91], "O80": [7.39, 10.06, 10.35], "O81": [1.75, 4.89, 4.66], "O82": [3.7, 8.69, 5.56], "O83": [8.36, -1.0, 8.35], "O84": [6.99, 5.67, 6.59], "O85": [2.42, 1.56, 2.18], "O86": [3.38, 4.58, 2.01], "O87": [4.05, 6.82, 4.01], "O88": [1.18, 1.61, 9.02], "O89": [6.84, 5.29, 4.09], "O90": [5.77, 3.83, 1.31], "O91": [3.92, 8.78, 2.04], "O92": [2.39, 3.99, 7.09], "O93": [8.87, 5.04, 8.53], "O94": [8.27, 1.39, 0.86], "O95": [10.12, 9.84, -0.04], "O96": [8.08, 10.58, 5.48], "O97": [11.11, 1.24, 1.8], "O98": [1.44, 9.28, 8.47], "O99": [1.82, 10.35, 0.72], "O100": [5.49, 3.0, 7.24], "O101": [10.67, 9.74, 6.53], "O102": [1.69, 10.79, 5.66], "O103": [6.91, 2.06, 5.01], "O104": [10.45, 11.26, 4.11], "O105": [3.31, 0.96, -0.1], "O106": [8.13, 6.72, 1.45], "O107": [3.96, 8.71, 9.39], "O108": [11.02, 4.19, 2.27], "K109": [4.91, 5.66, 0.0]}}, "gap_in_hse06_ev": 5.72, "gap_in_r2scan_ev": 4.56, "levels": [{"charges": "+1/0", "above_valence_edge_in_hse06_ev": 5.04, "below_conduction_edge_in_hse06_ev": 0.68, "above_valence_edge_in_r2scan_ev": 4.17, "notes_on_hse06": ["Here a carrier lies mainly on the film's atoms beyond the defect's first neighbours at charge 0, in a trap that the film has anyway or that the defect made."]}], "gained_by_the_glass_itself_in_r2scan_ev": 0.01, "states_in_hse06": [{"charge": "+1", "unpaired_electrons": 0, "lowest_of_the_charges_tried_at_fermi_levels": "below 5.04 eV", "formation_energy_in_r2scan_ev": -3.25, "correction_included_in_hse06_ev": 0.29, "bonds_of_the_added_K": "O at 2.50, O at 2.52, O at 2.53, O at 2.62, O at 2.76, O at 2.82, O at 2.84, O at 2.88, O at 2.90 Å", "unpaired_electrons_tried_in_either_method": [0], "starts": {"HSE06": 1, "r²SCAN": 10}, "largest_force_ev_per_angstrom": 0.01, "relaxed_positions_of_atoms_that_moved_over_0.15_angstrom": {"Hf7": [6.16, 2.71, 9.11], "Hf8": [9.88, 2.89, 8.05], "Hf10": [10.61, 4.12, 4.49], "Hf13": [7.6, 6.37, 8.43], "Hf17": [4.71, 7.14, 5.99], "Hf19": [1.06, 6.36, 6.28], "Hf34": [6.26, 4.05, 5.74], "Hf36": [8.35, 6.58, 5.15], "O40": [9.27, 5.5, 3.67], "O41": [1.11, 7.76, 4.94], "O42": [0.64, 7.59, 10.37], "O48": [5.96, 7.47, 7.57], "O50": [6.58, 4.67, 9.52], "O56": [2.88, 6.88, 7.22], "O57": [9.15, 7.33, 9.49], "O59": [9.37, 2.57, 3.61], "O61": [0.25, 4.06, 8.24], "O62": [4.79, 3.44, 4.11], "O65": [0.16, 5.42, 0.57], "O68": [4.51, 5.11, 5.94], "O69": [10.13, 1.21, 6.86], "O70": [9.39, 3.33, 6.03], "O71": [6.56, 8.1, 5.15], "O74": [5.45, 10.34, 7.38], "O75": [10.29, 5.93, 5.73], "O76": [8.02, 1.97, 8.69], "O81": [1.47, 4.82, 5.12], "O84": [7.42, 5.38, 6.63], "O88": [0.85, 1.71, 8.91], "O89": [6.68, 5.47, 4.21], "O90": [5.76, 3.92, 1.47], "O92": [2.82, 3.39, 7.22], "O93": [9.06, 4.83, 8.66], "O100": [5.63, 3.03, 7.35], "O101": [10.72, 9.6, 6.53], "O103": [6.97, 2.24, 5.13], "O108": [10.98, 4.15, 2.42], "K109": [4.7, 5.48, -2.27]}}, {"charge": "0", "unpaired_electrons": 1, "carriers": "some trapped elsewhere in the film", "lowest_of_the_charges_tried_at_fermi_levels": "above 5.04 eV", "formation_energy_in_r2scan_ev": 0.92, "bonds_of_the_added_K": "O at 2.49, O at 2.52, O at 2.53, O at 2.65, O at 2.74, O at 2.78, O at 2.81, O at 2.85, O at 2.91 Å", "atoms_with_most_spin": [{"atom": "Hf29", "spin": 0.36, "from_the_added_atom_angstrom": 5.0, "bonds": "O at 2.05, O at 2.08, O at 2.10, O at 2.25, O at 2.29, O at 2.30 Å"}, {"atom": "Hf13", "spin": 0.24, "from_the_added_atom_angstrom": 3.4, "bonds": "O at 2.09, O at 2.11, O at 2.14, O at 2.14, O at 2.21, O at 2.25, O at 2.32 Å"}], "other_minima": [{"uncorrected_energy_over_this_in_hse06_ev": 0.09, "unpaired_electrons": 1}], "unpaired_electrons_tried_in_either_method": [1], "starts": {"HSE06": 2, "r²SCAN": 33}, "largest_force_ev_per_angstrom": 0.041, "relaxed_positions_of_atoms_that_moved_over_0.15_angstrom": {"Hf7": [6.15, 2.73, 9.13], "Hf8": [9.85, 2.93, 8.05], "Hf10": [10.6, 4.11, 4.48], "Hf13": [7.56, 6.45, 8.42], "Hf17": [4.67, 7.13, 5.94], "Hf19": [1.03, 6.37, 6.27], "Hf29": [7.14, 9.19, 7.07], "Hf34": [6.24, 4.05, 5.75], "Hf36": [8.33, 6.56, 5.15], "O40": [9.25, 5.49, 3.66], "O41": [1.07, 7.77, 4.94], "O48": [5.88, 7.38, 7.54], "O56": [2.86, 6.87, 7.21], "O57": [9.18, 7.35, 9.5], "O59": [9.36, 2.57, 3.61], "O61": [0.24, 4.08, 8.23], "O65": [0.14, 5.43, 0.57], "O68": [4.47, 5.09, 5.9], "O69": [10.13, 1.22, 6.88], "O70": [9.38, 3.33, 6.04], "O71": [6.53, 8.08, 5.16], "O74": [5.42, 10.32, 7.4], "O75": [10.29, 5.9, 5.71], "O76": [8.01, 1.99, 8.69], "O81": [1.47, 4.83, 5.11], "O84": [7.4, 5.38, 6.63], "O88": [0.85, 1.72, 8.92], "O89": [6.66, 5.46, 4.2], "O90": [5.73, 3.93, 1.48], "O92": [2.81, 3.39, 7.23], "O93": [9.05, 4.84, 8.68], "O100": [5.6, 3.05, 7.36], "O101": [10.75, 9.61, 6.53], "O103": [6.96, 2.25, 5.15], "O108": [10.97, 4.15, 2.42], "K109": [4.69, 5.48, -2.28]}}]}